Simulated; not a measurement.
{"formula": "MgCr2O4", "space_group": "Cmcm", "property": "the elastic constants, and the bulk, shear and Young's moduli, in a hybrid", "method": {"name": "small strains in a hybrid, starting from the crystal as relaxed in HSEsol", "program": "dft", "run_in": "HSEsol", "as_run": ["The DFT code strained the relaxed crystal in HSEsol. Its stresses aren't corrected for its coarse k-mesh, since we make no such correction for a magnetic insulator."], "in_general": "The crystal is strained slightly along each independent direction, in the hybrid that relaxed it and its own magnetic order. Each cell's atoms are relaxed on a coarse k-mesh, and r²SCAN's change of stress on a fine one corrects for that, except in a magnetic or correlated insulator, or where a strain nearly closes r²SCAN's gap. The moduli are Hill's means at 0 K. The DFT code relaxes the crystal and each strained cell's atoms, and gives the stresses. Our own scripts combine them and fit the constants."}, "notes": ["The DFT code strained the relaxed crystal in HSEsol. Its stresses aren't corrected for its coarse k-mesh, since we make no such correction for a magnetic insulator."], "structure": {"cell": {"a": 2.82, "b": 9.399, "c": 9.575}, "sites": [["Mg", "4c", 0, 0.1128, 0.25], ["Cr", "8f", 0, 0.3676, 0.0711], ["O", "4a", 0, 0, 0], ["O", "4c", 0, 0.4611, 0.25], ["O", "8f", 0, 0.2711, 0.6137]], "relaxed_in": "HSEsol", "starting_structure": "a calculated one from the Materials Project"}, "values": {"bulk_modulus_in_GPa": 218, "shear_modulus_in_GPa": 113, "Young's_modulus_in_GPa": 290}, "notes_on_the_results": {"notes": ["Elastic constants in GPa (atoms relaxed under strains of about 1%, x along a and y in the plane of a and b, averaged over magnetic domains): C₁₁ = 430, C₁₂ = 129, C₁₃ = 81.7, C₂₂ = 400, C₂₃ = 153, C₃₃ = 408, C₄₄ = 142, C₅₅ = 48.9, C₆₆ = 139.", "A polycrystal, by Hill's mean: bulk modulus 218 GPa, shear modulus 113 GPa, Young's modulus 290 GPa, Poisson's ratio 0.28."]}, "run_times": {"this_calculation": ["HSEsol relaxation in a fixed cell for the elastic constants, 9 runs (28 atoms, 24 k-points, spin-polarised): from 4.3 min (3 steps) to 15 min (6 steps) on 16 vCPUs, summing to 95 min."]}}